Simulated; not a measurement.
{"title": "A matched pair for the selective deposition of Ru: Ru(dmbd)(CO)₃, with no inhibitor, on NiAl(110) and on SiOCH", "precursor": "Ru(dmbd)(CO)₃ [tricarbonyl(2,3-dimethylbutadiene)ruthenium]", "co-reactant": "H₂ [hydrogen]", "series": ["Selective deposition: Ru(dmbd)(CO)₃ [tricarbonyl(2,3-dimethylbutadiene)ruthenium], with no inhibitor, on two surfaces. The first is each member in turn, and the second is methylated amorphous SiO₂ (a model of SiOCH), with 2.8 Si–CH₃ and 1.4 OH per nm²"], "method": "Plane-wave PAW DFT, on periodic slabs. Learned potentials quenched any glass and proposed the poses and paths, and r²SCAN+rVV10 refined the lowest, so it gives the structures, bond lengths and charges. The other functionals' energies are single points on those structures, with hybrids only where the slab has a gap. A lower pose or path may exist, and only a few sorts of first reaction were searched.", "known_errors": "Such calculations failed our test of whether they predict a measured selectivity. A kinetic rule, which we fixed beforehand, turned their energies into a call of growth on one surface, on the other, or with no selectivity. It was right for 22 of 50 published cases (44%), where always saying “no selectivity” is right for 25. Of the 25 selective cases it got 6 and had 3 backwards, and it called 9 of the other 25 selective. Where all the functionals agreed it was right for 19 of 38. On 24 further cases it got 11, as does that same guess. This tests the slabs, the energies and that rule together, and says nothing of any one energy's accuracy. The simpler comparisons of rates that are given here weren't tested themselves, and neither they nor the methods' agreement should be read as a forecast of whether or where a film grows. Each surface is one small, ideal patch, which is taken to stay as it is. A rate is that of the most reactive site that was found, however scarce, so a face with few such sites can seem as reactive as one with many. Steps, grain boundaries, dirt, later reactions, the precursor's decomposition in the gas and the growth of nuclei are left out, so a ratio of first steps' rates isn't a film's selectivity. This method's transition states missed our check against measurements: r²SCAN+rVV10 put 18 of 19, mostly of small molecules on silicon and metals, lower against the gas than experiments do, and was off by 0.38 eV on average (76% of their mean size, or 3.7 decades in a rate at 250 °C), and rev-vdW-DF2 by 0.30 eV (59%). A second check judged r²SCAN+rVV10's mean errors by pass marks that we fixed beforehand. Its measurements are mostly of small molecules, and its desorptions mostly of weakly bound ones, near 200 K. The 55 free-energy barriers to desorption from metals were 22% off, mostly too high, which passes, but is no better than guessing one value for all (rev-vdW-DF2 was 30% off, mostly too low, and misses). Without Au and Ag r²SCAN+rVV10's error is 32%, which would miss. The 31 on bare oxides and graphite were 18% off, which passes (rev-vdW-DF2 was 29% off, and misses). The 20 prefactors of desorption were 1.5 decades off, mostly too high, which only just passes, but is no better than guessing one value for all. The 16 free-energy barriers to a first reaction on metals were 26% off, mostly too low, which misses (rev-vdW-DF2 was 26% off, mostly too low, and misses). The 14 free-energy barriers to a layer's decomposition on metals were 51% off, mostly too high, which misses, and is no better than guessing one value for all (rev-vdW-DF2 was 50% off, and misses). The worst was four times too high, in a perfect layer that left its fragments no free site, and 3 more layers gave no value. The 10 chances that a precursor reacts at a collision were 4.2 decades off, too high in 8, which misses, and is no better than guessing one value for all (rev-vdW-DF2 was 4.0 decades off, too high in 8, and misses). About half of those references are our estimates from the dose that saturates a face, whereas the calculation is for its best site. The 12 chances that H₂ or CH₄ reacts at a collision with a metal were 1.6 decades off, too high in 12, which passes (rev-vdW-DF2 was 1.0 decades off, too high in 10, and passes). The 43 full layers' densities were 27% off, which misses. On metals the outcome was right for 42 of 43 molecules that react on heating, and 18 of 27 that leave whole, which misses. Another 5 of its slowest cases hadn't ended. No rate was checked for a precursor of Mo, Ru or Hf, on a native oxide, or for any precursor on a layer. The SiOCH slab may not be in its lowest form. ", "definitions": "Energies are electronic ones, in eV, with no zero-point term. A binding energy, a top and a reaction energy count from the surface and the molecule apart, and are negative where they lie lower. A reaction's top is its highest saddle, or what stands in for one, and its products may lie higher still. Its barrier is that top above the whole molecule's bound state, as it's given. No barrier was searched between that state and the gas or a path's start, so the desorption barrier is taken as the binding's size. A reaction's values are those of the site where its path was followed, and its product may lie lower at another. A table of the fastest reaction's rates takes each method's own fastest at each temperature. A star marks what is bound to the surface, and ·H a molecule or ligand that has taken up a hydrogen.", "rates": {"about": "Rates are by transition-state theory, from each named method's energies on r²SCAN+rVV10's structures, with a value for each temperature. The spread is the range of the methods' logarithms. rev-vdW-DF2 and optB88-vdW are close kin, so their agreement shows little. Gases are ideal, with their translation, rigid rotation, symmetry number and spin. Calculated vibrations are r²SCAN+rVV10's harmonic ones, of the whole molecule and of the surface's light atoms that it engages. A small imaginary one counts as real, and any under 50 cm⁻¹ is raised to that. Estimated vibrations come from a rule of ours, which turns a gas's rigid motions into soft vibrations and is fitted to calculated ones, so their prefactors are only typical ones. On 919 calculated states, most of them outside that fit, it misses the free energy's thermal part by 12% on average (about 13-fold in a rate at 280 °C), and by far more with bulky ligands, so it's shifted to match a like calculated state where there is one. Where H₂ meets a precursor's fragment, the estimate for a top or an added product is instead the median of the like calculated ones, which misses those by 7% on average. Every site is taken to cover 0.2 nm², to match the calculated one, to ignore its neighbours and to trap each molecule that strikes it while it's empty. Desorption follows from that by detailed balance. “At once” marks a constant over kT/h, about 10¹³ s⁻¹, where this theory fails and no spread is given. A reaction's rate is how fast an unreacted site is converted for good, if that were its only reaction. A product can fall back until its by-product leaves, or until a further step uses it up, which is assumed to take a second. Only the time that a site spends unreacted is counted, so a rate can exceed that step's. An H atom that splits off an arriving molecule on a metal is assumed not to return. The rate includes the wait for a molecule, so it can't exceed the collisions, and methods that all reach that limit may still differ on the barrier. Tunnelling, other conformers and a weakly bound molecule's free gliding are left out, so the spread isn't the whole error. These are single steps on an ideal face, and not rates of growth.", "celsius": [150, 250, 350], "pressures_Pa": {"precursor": 10, "co-reactant": 100}}, "surfaces": {"NiAl(110)": {"is": "bare NiAl(110)", "work_function_eV": {"r²SCAN+rVV10": 4.87}}, "SiOCH": {"is": "methylated amorphous SiO₂ (a model of SiOCH), with 2.8 Si–CH₃ and 1.4 OH per nm²", "note": "This is one patch of 1.5 nm² of one glass, whose sites differ from each other and from other patches'. It has strained small rings, and hollows about 5 Å deep. Its methyls are all on top, where a real low-k film also has them inside, and often pores.", "slab's_band_edges_from_the_vacuum_eV": {"r²SCAN+rVV10": {"highest_filled": -7.73, "lowest_empty": -1.43}, "HSE06-D3(BJ)": {"highest_filled": -8.57, "lowest_empty": -1.24}}}}, "precursor_on_the_clean_surfaces": {"NiAl(110)": {"cell": "0.92 nm², 64 atoms before the gas, 3×3 k-points and 540 eV", "doubts": ["Some of these results are doubtful; see the notes after them."], "whole_molecule": {"held_by": "2 bonds between its C and the face's Ni, 1 bond between its O and the face's Al, 1 bond between its C and the face's Al, 2 bonds between its Ru and the face's Ni and 2 bonds between its Ru and the face's Al", "shortest_distances_Å": {"its C to the face's Ni": 1.78, "its O to the face's Al": 2.02, "its C to the face's Al": 2.31}, "its_most_stretched_bond": "Ru–C, by 23%", "bader_charge_of_the_bound_molecule_e": -1.21, "binding_energy_eV": {"r²SCAN+rVV10": -1.68, "rev-vdW-DF2": -1.22, "optB88-vdW": -1.17, "spread": "0.51 eV (30%)"}, "vibrations": "calculated", "desorption": {"log10_prefactor_per_second_at_250_C": 19.9, "log10_rate_constant_per_second": {"r²SCAN+rVV10": [0.6, 4.3, 6.8], "rev-vdW-DF2": [6.1, 8.8, 10.5], "optB88-vdW": [6.6, 9.2, 10.9], "spread": [6.0, 4.9, 4.1]}}}, "fastest_reaction_by_r²SCAN+rVV10_at_250_C": {"equation": "Ru(dmbd)(CO)₃ → Ru(dmbd)(CO)₂* + CO*", "doubts": ["Some of these results are doubtful; see the notes after them."], "sort": "scission of its Ru–CO bond", "lengths_at_its_top_Å": {"Ru–C, parting": 2.52}, "bader_charge_of_the_gas's_atoms_at_its_end_e": -2.23, "barrier_eV": {"r²SCAN+rVV10": 0.0, "rev-vdW-DF2": 0.01, "optB88-vdW": 0.01, "spread": "0.01 eV"}, "top_eV": {"r²SCAN+rVV10": -1.67, "rev-vdW-DF2": -1.21, "optB88-vdW": -1.16, "spread": "0.51 eV (31%)"}, "reaction_energy_eV": {"r²SCAN+rVV10": -2.61, "rev-vdW-DF2": -2.04, "optB88-vdW": -1.97, "spread": "0.64 eV (25%)"}, "vibrations": "calculated", "log10_prefactor_per_second_at_250_C": 12.5, "notes_on_the_results": {"doubts": ["One of its bonds parts where no saddle was located, so its saddle is that of another stage.", "Its reaction energy is that of a lower form of the product, to which no way was calculated."]}}, "log10_rate_of_the_fastest_reaction_per_site_per_second": {"r²SCAN+rVV10": [4.2, 4.1, 3.9], "rev-vdW-DF2": [4.2, 2.7, -0.4], "optB88-vdW": [4.2, 2.0, -1.0], "spread": [0.0, 2.1, 4.9]}, "other_reactions": [{"equation": "Ru(dmbd)(CO)₃ → C₉H₉O₃Ru* + H*, by C–H scission", "r²SCAN+rVV10": {"top_eV": -0.62, "reaction_energy_eV": -1.34}}], "notes_on_the_results": {"doubts": ["The bound molecule has a bond far longer than in the gas (Ru–C, by 23%), so it's only loosely called whole."]}}, "SiOCH": {"cell": "1.45 nm², 109 atoms before the gas, 1×1 k-points and 540 eV", "whole_molecule": {"held_by": "1 hydrogen bond between its O and the face's H", "shortest_distances_Å": {"its O to the face's H": 2.14}, "bader_charge_of_the_bound_molecule_e": 0.0, "binding_energy_eV": {"r²SCAN+rVV10": -0.69, "rev-vdW-DF2": -0.59, "optB88-vdW": -0.89, "HSE06-D3(BJ)": -0.77, "ωB97M-V": -0.72, "spread": "0.30 eV (43%)"}, "vibrations": "calculated", "desorption": {"log10_rate_constant_per_second": {"r²SCAN+rVV10": [11.8, "at once", "at once"], "rev-vdW-DF2": [12.9, "at once", "at once"], "optB88-vdW": [9.3, 11.1, 12.3], "HSE06-D3(BJ)": [10.8, 12.3, "at once"], "ωB97M-V": [11.3, 12.7, "at once"], "spread": [3.6, null, null]}}}, "fastest_reaction_by_r²SCAN+rVV10_at_250_C": {"equation": "O–H* + Ru(dmbd)(CO)₃ → O–Ru(CO)₃(dmbd·H)*", "doubts": ["Some of these results are doubtful; see the notes after them."], "sort": "addition of the face's O–H to its dmbd ligand and its Ru", "lengths_at_its_top_Å": {"O–H, parting": 1.56, "H–C, forming": 1.22, "Ru–O, forming": 2.97}, "bader_charge_of_the_gas's_atoms_at_its_end_e": 0.7, "barrier_eV": {"r²SCAN+rVV10": 1.22, "rev-vdW-DF2": 1.19, "optB88-vdW": 1.19, "HSE06-D3(BJ)": 1.28, "ωB97M-V": 1.23, "spread": "0.09 eV (7%)"}, "top_eV": {"r²SCAN+rVV10": 0.53, "rev-vdW-DF2": 0.6, "optB88-vdW": 0.3, "HSE06-D3(BJ)": 0.51, "ωB97M-V": 0.5, "spread": "0.30 eV (57%)"}, "reaction_energy_eV": {"r²SCAN+rVV10": -0.7, "rev-vdW-DF2": -0.55, "optB88-vdW": -0.91, "HSE06-D3(BJ)": -0.66, "ωB97M-V": -0.73, "spread": "0.36 eV (51%)"}, "vibrations": "calculated", "log10_prefactor_per_second_at_250_C": 12.1, "notes_on_the_results": {"doubts": ["By r²SCAN+rVV10 at 250 °C its product mostly falls back, so its rate rests on the assumed further step, and would be higher if that is quicker.", "A path with a saddle 0.34 eV lower was passed over, for its poorer product or its other stages."]}}, "log10_rate_of_the_fastest_reaction_per_site_per_second": {"r²SCAN+rVV10": [-9.1, -9.5, -9.6], "rev-vdW-DF2": [-10.1, -10.9, -9.9], "optB88-vdW": [-6.3, -7.4, -7.6], "HSE06-D3(BJ)": [-9.0, -9.9, -9.7], "ωB97M-V": [-8.7, -9.1, -9.5], "spread": [3.8, 3.5, 2.3]}, "other_reactions": [{"equation": "Ru(dmbd)(CO)₃ → Ru(dmbd)(CO)₂* + CO", "r²SCAN+rVV10": {"top_eV": 0.94, "reaction_energy_with_the_by_product_in_the_gas_eV": 1.06}}]}}, "co_reactant_on_the_clean_surface": {"NiAl(110)": {"cell": "0.92 nm², 64 atoms before the gas, 3×3 k-points and 510 eV", "whole_molecule": {"held_by": "2 bonds between its H and the face's Ni", "shortest_distances_Å": {"its H to the face's Ni": 1.59}, "its_most_stretched_bond": "H–H, by 18%", "bader_charge_of_the_bound_molecule_e": -0.07, "binding_energy_eV": {"r²SCAN+rVV10": -0.08, "rev-vdW-DF2": 0.09, "optB88-vdW": 0.17, "spread": "0.25 eV"}, "vibrations": "calculated", "desorption": {"log10_rate_constant_per_second": {"r²SCAN+rVV10": ["at once", "at once", "at once"], "rev-vdW-DF2": ["at once", "at once", "at once"], "optB88-vdW": ["at once", "at once", "at once"]}}}, "fastest_reaction_by_r²SCAN+rVV10_at_250_C": {"equation": "H₂ → H* + H*", "doubts": ["Some of these results are doubtful; see the notes after them."], "sort": "scission of its H–H bond", "lengths_at_its_top_Å": {"H–H, parting": 1.21}, "bader_charge_of_the_gas's_atoms_at_its_end_e": -0.9, "barrier_eV": {"r²SCAN+rVV10": 0.07, "rev-vdW-DF2": 0.11, "optB88-vdW": 0.14, "spread": "0.07 eV"}, "top_eV": {"r²SCAN+rVV10": -0.01, "rev-vdW-DF2": 0.2, "optB88-vdW": 0.31, "spread": "0.32 eV"}, "reaction_energy_eV": {"r²SCAN+rVV10": -0.85, "rev-vdW-DF2": -0.57, "optB88-vdW": -0.46, "spread": "0.39 eV (46%)"}, "vibrations": "calculated", "log10_prefactor_per_second_at_250_C": 12.9, "notes_on_the_results": {"doubts": ["By r²SCAN+rVV10 at 250 °C its H could return within a second, so its rate holds only if that H is carried off.", "Its reaction energy is that of a lower form of the product, to which no way was calculated."]}}, "log10_rate_of_the_fastest_reaction_per_site_per_second": {"r²SCAN+rVV10": [4.6, 4.6, 4.6], "rev-vdW-DF2": [2.1, 2.5, 2.8], "optB88-vdW": [0.8, 1.5, 2.0], "spread": [3.8, 3.1, 2.6]}}}, "co_reactant_on_what_the_precursor_leaves_at_250_C": {"SiOCH": {"the_fragment": "It's the product of O–H* + Ru(dmbd)(CO)₃ → O–Ru(CO)₃(dmbd·H)*. The fragment is taken as given. By r²SCAN+rVV10 at 250 °C and 10 Pa it forms at 10^-7.8 s⁻¹ for each site, and falls back at 10^1.6 s⁻¹. ·H₂ marks a ligand that has taken up two hydrogens. An atom that is called the face's may be the fragment's.", "cell": "1.45 nm², 132 atoms before the gas, 1×1 k-points and 540 eV", "whole_molecule": {"held_by": "no bond or hydrogen bond, going by distances", "shortest_distances_Å": {"its H to the face's O": 2.68}, "bader_charge_of_the_bound_molecule_e": 0.0, "binding_energy_eV": {"r²SCAN+rVV10": -0.07, "rev-vdW-DF2": -0.08, "optB88-vdW": -0.1, "HSE06-D3(BJ)": -0.08, "ωB97M-V": -0.08, "spread": "0.03 eV"}, "vibrations": "calculated", "desorption": {"log10_prefactor_per_second_at_250_C": 12.6, "log10_rate_constant_per_second": {"r²SCAN+rVV10": [12.8, 12.8, 12.7], "rev-vdW-DF2": [12.7, 12.7, 12.7], "optB88-vdW": [12.4, 12.5, 12.5], "HSE06-D3(BJ)": [12.7, 12.7, 12.6], "ωB97M-V": [12.7, 12.7, 12.7], "spread": [0.4, 0.3, 0.2]}}}, "fastest_reaction_by_r²SCAN+rVV10_at_250_C": {"equation": "Ru(CO)₃(dmbd·H)* + H₂ → RuH(CO)₃* + dmbd·H₂", "doubts": ["Some of these results are doubtful; see the notes after them."], "sort": "transfer of its hydrogen to the fragment's dmbd·H", "lengths_at_its_top_Å": {"H–H, parting": 1.06, "H–C, forming": 1.55, "Ru–H, forming": 1.7}, "barrier_eV": {"r²SCAN+rVV10": 1.05, "rev-vdW-DF2": 1.06, "optB88-vdW": 1.09, "HSE06-D3(BJ)": 0.91, "ωB97M-V": 1.07, "spread": "0.18 eV (17%)"}, "top_eV": {"r²SCAN+rVV10": 0.98, "rev-vdW-DF2": 0.98, "optB88-vdW": 0.98, "HSE06-D3(BJ)": 0.82, "ωB97M-V": 0.99, "spread": "0.17 eV (17%)"}, "reaction_energy_with_the_by_product_in_the_gas_eV": {"r²SCAN+rVV10": 0.89, "rev-vdW-DF2": 0.85, "optB88-vdW": 1.04, "HSE06-D3(BJ)": 0.66, "ωB97M-V": 0.86, "spread": "0.38 eV (43%)"}, "the_same_with_the_product_settled_to_a_lower_form_which_the_rates_do_not_use_eV": {"r²SCAN+rVV10": 0.75, "rev-vdW-DF2": 0.75, "optB88-vdW": 0.87, "HSE06-D3(BJ)": 0.5, "ωB97M-V": 0.71, "spread": "0.37 eV (49%)"}, "desorption_barrier_of_the_by_product_eV": {"r²SCAN+rVV10": 0.79, "rev-vdW-DF2": 0.71, "optB88-vdW": 0.96, "HSE06-D3(BJ)": 0.74, "ωB97M-V": 0.87, "spread": "0.25 eV (32%)"}, "vibrations": "calculated", "log10_prefactor_per_second_at_250_C": 11.5, "notes_on_the_results": {"doubts": ["A stretch of its way has no located saddle, and a higher one may lie there."]}}, "log10_rate_of_the_fastest_reaction_per_site_per_second": {"r²SCAN+rVV10": [-7.3, -4.9, -3.1], "rev-vdW-DF2": [-7.3, -4.8, -2.8], "optB88-vdW": [-6.9, -4.2, -2.4], "HSE06-D3(BJ)": [-5.4, -3.5, -2.1], "ωB97M-V": [-5.7, -3.1, -1.3], "spread": [1.9, 1.8, 1.8]}, "other_reactions": [{"equation": "Ru(CO)₃(dmbd·H)* + H₂ → RuH(CO)₃(dmbd·H)* + H*, with that H on an atom that held the fragment", "r²SCAN+rVV10": {"top_eV": 1.14, "reaction_energy_eV": 0.38}, "notes_on_the_results": {"doubts": ["At 250 °C its product mostly falls back."]}}, {"equation": "Ru(CO)₃(dmbd·H)* + H₂ → Ru(CO)₂(dmbd·H)(H₂)* + CO", "doubts": ["Some of these results are doubtful; see the notes after them."], "r²SCAN+rVV10": {"top_eV": 1.34, "reaction_energy_with_the_by_product_in_the_gas_eV": 1.06}, "notes_on_the_results": {"doubts": ["Its saddle is very loose, or another motion's."]}}]}}, "comparison": {"about": "These are calculated steps on ideal slabs, and no forecast of whether or where a film grows, even where the methods agree. A rule that we built on such steps called 22 of 50 published cases of selective deposition rightly (44%), where always saying “no selectivity” gets 25. What follows comes from the same states as the rates above. The precursor's uptake is how often an empty site gains it for at least a second. Where the bound molecule stays that long, every collision is assumed to count, less any that a calculated saddle before that state turns back. Otherwise it's the collisions times the chance of its likeliest reaction that leaves its central atom there. It has a range where a product can fall back or carry that atom off, or where the whole molecule, if it ignored its neighbours, would fill most sites but leaves within a second, as the further step that uses that state up takes a second or no time. Where r²SCAN+rVV10 has a by-product leave within that second, its calculated exit is the further step, and gives no range.", "log10_of_the_precursor's_uptake_on_NiAl(110)_over_that_on_SiOCH": {"r²SCAN+rVV10": [13.3, "12.0 to 13.6", "10.9 to 13.5"], "rev-vdW-DF2": [14.3, "11.1 to 15.0", "7.1 to 14.0"], "optB88-vdW": [10.5, "7.6 to 11.5", "4.1 to 11.7"], "spread": [3.8, 4.4, 6.8]}, "at_250_C": "By r²SCAN+rVV10, on NiAl(110) the precursor is taken up by reacting (Ru(dmbd)(CO)₃ → Ru(dmbd)(CO)₂* + CO*), at about 10^4 s⁻¹. On NiAl(110) part of that reaction's way has no calculated top, so the rate may be too high. On SiOCH the precursor is taken up by reacting (O–H* + Ru(dmbd)(CO)₃ → O–Ru(CO)₃(dmbd·H)*), at about 10^-9 s⁻¹, or at about 10^-8 s⁻¹ if that product, which can fall back, is used up at once. On SiOCH that reaction may have an easier way than the one that is given, so the rate may be too low. Its calculated uptake is at least tenfold faster on NiAl(110) by all 3 methods."}}